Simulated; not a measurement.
{"formula": "FeTe3O7Cl", "space_group": "P2_1/c", "property": "refractive index and optical absorption", "method": {"name": "r²SCAN+U+rVV10 by independent particles, moved to HSE06's gap, without excitons, local fields, phonons or spin–orbit coupling", "program": "dft", "known_error": "We have no test on magnets, and in our tests on 54 other crystals with direct gaps over 1.2 eV, it missed the refractive index measured below the gap by 3% on average."}, "notes": ["In a magnet one shift for all transitions is crude, and those within an ion's own shell, which colour many such crystals, are missing. If p, d or f levels of Te form a band edge, spin–orbit coupling mixes them, which can brighten a weak or forbidden transition, though not one that parity forbids.", "The onsets share the error of HSE06's gap. In our tests on 44 magnetic insulators of 3d metals, HSE06 missed the measured gap, mostly an edge of absorption, by 0.7 eV on average, and was usually too wide.", "Coordinates of k are in the reciprocal axes of the conventional cell.", "The remaining notes are on the crystal's structure and ground state.", "In our tests on oxides, the gap in r²SCAN with a U missed measured ones by 0.5 eV on average, and was about as often too wide as too narrow.", "r²SCAN+U+rVV10 can choose the wrong magnetic order, or give one to a crystal that really has none."], "values": {"refractive_index_at_long_wavelengths": 2.1, "electronic_permittivity": 4.39, "refractive_index_at_589_nm": 2.18, "refractive_index_at_589_nm_by_polarisation": {"at 19° from a": 2.08, "along b": 2.2, "at 40° from c": 2.25}, "birefringence_at_long_wavelengths": 0.14, "birefringence_at_589_nm": 0.164, "abbe_number": 17, "onset_of_direct_absorption_at_1_per_μm_eV": 3.4, "onset_above_band_gap_eV": 0.04, "onset_of_direct_absorption_at_10_per_μm_eV": 3.92, "direct_absorption_at_589_nm_per_μm": 0, "efficiency_of_an_ideal_solar_cell_0.5_μm_thick_by_direct_absorption_percent": 1.7}, "structure": {"cell": {"a": 10.734, "b": 7.35, "c": 10.841, "beta": 110.93}, "sites": [["Fe", "4e", 0.1182, 0.13, 0.0902], ["Te", "4e", 0.1019, 0.0059, 0.767], ["Te", "4e", 0.2441, 0.0258, 0.4362], ["Te", "4e", 0.3839, 0.602, 0.5836], ["Cl", "4e", 0.4924, 0.2164, 0.6212], ["O", "4e", 0.0426, 0.0051, 0.9126], ["O", "4e", 0.0913, 0.6096, 0.8348], ["O", "4e", 0.1352, 0.2404, 0.2651], ["O", "4e", 0.1509, 0.1404, 0.5316], ["O", "4e", 0.2748, 0.5016, 0.6673], ["O", "4e", 0.2895, 0.5074, 0.412], ["O", "4e", 0.2906, 0.6703, 0.0678]], "relaxed_in": "r²SCAN+U+rVV10 (U = 2.5 eV on Fe)", "starting_structure": "a calculated one from the Materials Project"}, "ground_state": {"method": "r²SCAN+U+rVV10", "program": "dft", "energy_above_hull_meV_per_atom": 10, "magnetic_order": "antiferromagnetic"}, "notes_on_the_results": {"notes": ["Every transition is moved up by 0.81 eV, which makes the least direct gap 3.36 eV, as in HSE06. That is also its band gap.", "The transition across r²SCAN+U+rVV10's least direct gap, at a point near k = (0.09, 0.13, −0.02), is weak: its Kane energy 2|p|²/m is 0.05 eV, as a mean over polarisations. That is summed over the 2 transitions within about 0.03 eV of the lowest. The first transition at that point whose mean Kane energy is 1 eV or more lies 1.94 eV higher.", "The polarisations' onsets lie close together: their spread, from where one reaches 1 per μm to where all do, is 0.05 eV.", "Up to 10 eV, the mean ε₂, smoothed by 0.1 eV, has a peak of 6.2 at 5.9 eV."]}, "run_times": {"this_property": ["HSE06 single point with band energies (48 atoms, 12 k-points, bands at 9 k-points, spin-polarised): 3.1 min on 32 vCPUs (AMD EPYC).", "r²SCAN+U+rVV10 single point with independent-particle optics (48 atoms, 48 k-points, 407 bands, k·p interpolation between the k-points, spin-polarised): 7.3 min on 16 vCPUs (Intel Xeon).", "r²SCAN+U+rVV10 single point with independent-particle optics (48 atoms, 48 k-points, 1 k-point for the optics, 100 empty bands, spin-polarised): 6.9 min on 16 vCPUs (Intel Xeon).", "Together these used 5.5 vCPU-hours."]}}